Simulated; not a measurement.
{"formula": "MnCo4Ga5", "space_group": "P4/mmm", "property": "Bader charges", "method": {"name": "r²SCAN, with Bader's analysis of the density", "program": "our DFT code", "known_error": "In our tests on over 100 crystals, our DFT code's and VASP's mean charges of an element differed by 0.01 e in the median, and by about 0.3 e at most, in perchlorates, where our DFT code's match a calculation with all the electrons."}, "notes": ["Sites are numbered by element in the order of the structure's list, and are given only where an element's atoms differ by 0.05 e or more.", "A Bader charge is not an oxidation state: in a salt it's usually smaller, and in an alloy it also counts how the atoms share the space.", "Our own script averages the atoms' charges, and gives any maximum of the density on a bond between two like atoms of a non-metal or metalloid to those atoms.", "Electrons between the atoms, as in an electride, count as an atom's unless the density has a maximum there.", "The remaining notes are on the crystal's structure and ground state.", "r²SCAN puts the magnetic metals Cr, Fe and Co too low in energy beside many of their compounds, so one that has been made can seem unstable, most of all where that element is among its competing phases.", "r²SCAN can give a metal moments that are too large, or that the real one lacks, and can choose the wrong order."], "structure": {"cell": {"a": 2.888, "c": 14.476}, "sites": [["Mn", "1a", 0, 0, 0], ["Co", "2g", 0, 0, 0.2092], ["Co", "2g", 0, 0, 0.4034], ["Ga", "1d", 0.5, 0.5, 0.5], ["Ga", "2h", 0.5, 0.5, 0.1142], ["Ga", "2h", 0.5, 0.5, 0.3069]], "relaxed_in": "r²SCAN", "starting_structure": "a calculated one from the Alexandria database"}, "values": {"mean_charges_e": {"Mn": 0.28, "Co": -0.33, "Ga": 0.21}, "charges_of_unlike_sites_e": {"Ga1": 0.33, "Ga2": 0.03, "Ga3": 0.33}, "mean_basin_volumes_Å3": {"Mn": 12.4, "Co": 12.0, "Ga": 12.1}}, "ground_state": {"method": "r²SCAN", "program": "our DFT code", "energy_above_hull_meV_per_atom": 33, "magnetic_order": "antiferromagnetic"}, "run_times": {"this_property": ["Our DFT code, r²SCAN single point with Bader charges (20 atoms, 392 k-points, spin-polarised): 62 s on 16 vCPUs (AMD EPYC)."]}}